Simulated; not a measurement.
{"formula": "Re2SbO6", "space_group": "C2/c", "property": "Mössbauer parameters", "of": {"nucleus": "121Sb"}, "method": {"name": "r²SCAN", "program": "dft", "known_error": "In our tests its isomer shifts missed 16 measured ones by 0.5 mm/s on average, and its quadrupole couplings missed 83 measured ones of various elements, three of them Sb's, by 10% in the median."}, "notes": ["The parameters are for atoms at rest. Velocities are for the γ ray of 37.13 keV. The coupling is eQVzz, for the ground level's tabulated quadrupole moment Q of −543 mb (Stone, IAEA, INDC(NDS)-0833, 2021).", "The isomer shift is against InSb, from the density at the nucleus by a straight line that is fitted to the measured shifts of 16 sites. In our tests that line put InSb itself at +0.47 mm/s, and not at zero. How well it ranks similar crystals hasn't been tested.", "Spin–orbit coupling is left out, which can move the gradients at and beside Re and Sb. In our tests it moved some heavy elements' by next to nothing, and Bi's in Bi₂Se₃ by over half."], "values": {"sites": {"Sb": {"isomer_shift_mm_per_s": -5.12, "quadrupole_coupling_mm_per_s": 13.84, "Vzz_1e21_V_per_m2": -31.6, "asymmetry": 0.25, "Vzz_axis": "along b"}}}, "structure": {"cell": {"a": 16.066, "b": 4.941, "c": 5.485, "beta": 91.81}, "sites": [["Re", "8f", 0.1816, 0.2331, 0.3905], ["Sb", "4e", 0, 0.696, 0.25], ["O", "8f", 0.0693, 0.4114, 0.4254], ["O", "8f", 0.141, 0.0292, 0.1133], ["O", "8f", 0.2152, 0.4763, 0.6721]], "relaxed_in": "r²SCAN", "starting_structure": "a calculated one from the Materials Project"}, "ground_state": {"method": "r²SCAN", "program": "dft", "energy_above_hull_meV_per_atom": 0, "magnetic_order": "none"}, "notes_on_the_results": {"notes": ["By Löwdin's projections, Sb's valence shell holds 1.74 s and 1.81 p electrons, of which the p orbital along the axis of Vzz holds 0.79 electrons, and the two across it 0.51 each on average. These counts move charge from anions to cations, so they compare only between sites with like neighbours, and to about 0.03 electron. In our tests such counts followed large changes of a gradient, but not always those of about 10%. In a few test crystals an s electron was worth about −19 mm/s of shift, and a p electron +1."]}, "run_times": {"this_property": ["r²SCAN single point with electric field gradients, 2 runs (18 atoms): 10 s (400 k-points) and 19 s (864 k-points) on 16 vCPUs (AMD EPYC).", "r²SCAN single point (18 atoms, 400 k-points): 17 s on 16 vCPUs (AMD EPYC).", "Together these used 12 vCPU-minutes."]}}